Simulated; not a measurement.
{"formula": "RbP4N7", "space_group": "Pnma", "property": "refractive index and optical absorption", "method": {"name": "r²SCAN by independent particles, moved to HSE06's gap, without excitons, local fields, phonons or spin–orbit coupling", "program": "dft", "known_error": "In our tests on 54 crystals with direct gaps over 1.2 eV, it missed the refractive index measured below the gap by 3% on average, while Abbe numbers were about a quarter too high, and absorption near the edge was often only half the measured."}, "notes": ["Coordinates of k are in the reciprocal axes of the conventional cell.", "The remaining notes are on the crystal's structure and ground state.", "The gap in r²SCAN is typically 20 to 30% too narrow, by our tests."], "caution": "The crystal's structure or ground state is in some doubt; see the notes after the results.", "structure": {"cell": {"a": 9.913, "b": 12.34, "c": 4.695}, "sites": [["Rb", "4c", 0.1476, 0.25, 0.2273], ["P", "8d", 0.0885, 0.6301, 0.2143], ["P", "8d", 0.1567, 0.4999, 0.7217], ["N", "4c", 0.3714, 0.25, 0.7967], ["N", "8d", 0.0601, 0.1005, 0.6802], ["N", "8d", 0.1137, 0.6059, 0.8842], ["N", "8d", 0.2004, 0.5439, 0.3863]], "relaxed_in": "r²SCAN", "starting_structure": "a calculated one from the Materials Project"}, "values": {"refractive_index_at_long_wavelengths": 1.95, "electronic_permittivity": 3.8, "refractive_index_at_589_nm": 1.98, "refractive_index_at_589_nm_by_polarisation": {"along a": 1.97, "along b": 2.0, "along c": 1.96}, "birefringence_at_long_wavelengths": 0.037, "birefringence_at_589_nm": 0.041, "abbe_number": 48, "onset_of_direct_absorption_at_1_per_μm_eV": 5.58, "onset_above_band_gap_eV": 0.26, "onset_of_direct_absorption_at_10_per_μm_eV": 6.21, "direct_absorption_at_589_nm_per_μm": 0, "efficiency_of_an_ideal_solar_cell_0.5_μm_thick_by_direct_absorption_percent": 0.0}, "ground_state": {"method": "r²SCAN", "program": "dft", "energy_above_hull_meV_per_atom": 0, "magnetic_order": "none"}, "notes_on_the_results": {"notes": ["Every transition is moved up by 0.89 eV, which makes the least direct gap 5.37 eV, as in HSE06. The band gap in HSE06 is 5.32 eV, and without phonons nothing is absorbed between the two.", "The transition across r²SCAN's least direct gap, at a point near k = (0, 0, 0.35), is forbidden or nearly so: its Kane energy 2|p|²/m is under 0.01 eV. The first transition at that point whose mean Kane energy is 1 eV or more lies 1.29 eV higher.", "Some polarisation reaches 1 per μm at 5.55 eV, and at 5.93 eV all of them do, a spread of 0.37 eV. By axis, it is first reached at 5.68 eV along a, 5.55 eV along b and 5.93 eV along c.", "Up to 12 eV, the mean ε₂, smoothed, has a peak of 4.9 at 9.9 eV.", "The onsets share the error of HSE06's gap. In our tests on crystals other than halides to which it gave 4 to 6 eV, HSE06 missed 14 measured band gaps by 0.4 eV on average, nearly always too narrow, and 28 edges of absorption by as much, either way.", "The remaining notes are on the crystal's structure and ground state.", "Learned potentials relaxed some other structures of this formula and put them higher, and DFT didn't calculate them, so one may still be lower."]}, "run_times": {"this_property": ["HSE06 single point with band energies (48 atoms, 8 k-points, bands at 6 k-points): 54 s on 16 vCPUs (AMD EPYC).", "r²SCAN single point with independent-particle optics, 2 runs (48 atoms, 36 k-points): 25 s (1 k-point for the optics, 78 empty bands) and 5.6 min (130 empty bands) on 16 vCPUs (AMD EPYC).", "Together these used 1.9 vCPU-hours."]}}